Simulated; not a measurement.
{"formula": "Y3Ag4Sn4", "space_group": "Immm", "property": "electric field gradients and quadrupole couplings", "method": {"name": "r²SCAN", "program": "dft", "known_error": "In our tests on 74 crystals, 83 quadrupole couplings of various elements lay typically 10% from the measured ones, and within 25% four times in five, though small ones can be far off."}, "notes": ["The gradients are for atoms at rest. Vzz is the tensor's principal value of largest size. A site's number counts its element's sites in the structure's order.", "Spin–orbit coupling is left out, which can move the gradients at and beside Sn. In our tests it moved some heavy elements' by next to nothing, and Bi's in Bi₂Se₃ by over half.", "The remaining notes are on the crystal's structure and ground state.", "r²SCAN puts grey tin, the reference for Sn, about 0.1 eV per atom too far below white tin, the metal (against the real difference in Mehl et al., arXiv:2010.07168). So a metal's formation energy can be about 0.1 eV too high for each Sn atom, as our fit to measured intermetallics also finds, with a wide scatter. That changes its energy above the hull only where elemental Sn is a competing phase."], "caution": "Some of these results are doubtful; see the notes after them.", "values": {"sites": {"Y1": {"Vzz_1e21_V_per_m2": 2.35, "asymmetry": 0.84}, "Y2": {"Vzz_1e21_V_per_m2": 2.6, "asymmetry": 0.04}, "Ag": {"Vzz_1e21_V_per_m2": -3.09, "asymmetry": 0.32, "Vzz_axis": "at 46° to its shortest bond (to Sn)"}, "Sn1": {"Vzz_1e21_V_per_m2": 11.1, "asymmetry": 0.45}, "Sn2": {"Vzz_1e21_V_per_m2": 11.5, "asymmetry": 0.63}}}, "structure": {"cell": {"a": 4.563, "b": 7.347, "c": 15.232}, "sites": [["Y", "2a", 0, 0, 0], ["Y", "4j", 0.5, 0, 0.3713], ["Ag", "8l", 0, 0.3028, 0.3285], ["Sn", "4h", 0, 0.1951, 0.5], ["Sn", "4i", 0, 0, 0.2149]], "relaxed_in": "r²SCAN", "starting_structure": "a calculated one, made by putting other elements into a structure from the Materials Project or the Crystallography Open Database and relaxing it with the learned potential PET-OMat"}, "ground_state": {"method": "r²SCAN", "program": "dft", "energy_above_hull_meV_per_atom": 2, "magnetic_order": "none"}, "notes_on_the_results": {"notes": ["By Löwdin's projections, Ag's d orbitals hold 9.78 electrons, and dxy + dx²−y² − (dxz + dyz)/2 − dz² is +0.01, with z along the axis of Vzz. These counts move charge from anions to cations, so they compare only between sites with like neighbours, and to about 0.03 electron. A positive imbalance makes Vzz more positive, but uneven p orbitals, which aren't counted, often outweigh it.", "At Y1, Y2, Sn1 and Sn2, a coarser mesh of k-points may change the gradient by up to a quarter, or by 0.04 × 10²¹ V/m² where it is small.", "Where the asymmetry is near 1, Vzz's sign and axis say little."]}, "run_times": {"this_property": ["r²SCAN single point with electric field gradients, 2 runs (11 atoms): 10 s (432 k-points) and 23 s (960 k-points) on 16 vCPUs (AMD EPYC).", "r²SCAN single point (11 atoms, 432 k-points): 17 s on 16 vCPUs (AMD EPYC).", "Together these used 13 vCPU-minutes."]}}